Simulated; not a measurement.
{"property": "hyperfine couplings of a paramagnetic defect, as ESR and ENDOR would see them", "host": "β-Ga₂O₃", "formula": "Ga2O3", "defect": "Hf on a site of Ga next to a vacancy of Ga", "symbol": "Hf_Ga–v_Ga", "charge": 0, "spin_S": "1", "lies_on": "site 1 of Ga's 2 kinds (4 O at a mean 1.84 Å in the crystal) and site 1 of Ga's 2 kinds (4 O at a mean 1.84 Å in the crystal)", "method": "Every coupling is calculated by DFT, and not measured, in the plane-wave PAW program VASP 6.6.1 (a patched build), with the tensors as in Szász, Hornos, Marsman and Gali (Phys. Rev. B 88, 075202). Each is under its method's name: the screened hybrid HSE06; DD-PBE0, an unscreened hybrid with a share of 1/ε∞ = 0.265 of exact exchange (with ε∞ from r²SCAN in our DFT code); the meta-GGA r²SCAN; or the GGA PBEsol. With less exact exchange a trapped carrier tends to spread further. The cell has 170 sites, on r²SCAN's lattice from our DFT code, with the Γ point alone, a cutoff of 405 eV and the PAW files Ga_d_GW, Hf_sv and O. The starting structure and the spin came from an earlier search over sites, shapes and spins, in r²SCAN and HSE06 in our DFT code. HSE06 relaxed it at that spin, aiming at forces under 0.05 eV/Å. Each method was then made self-consistent at that one structure and spin, from HSE06's orbitals. The contact term includes VASP's perturbative term for the core's polarisation at O, which VASP finds with a GGA's potential in every method. It leaves out the frozen core's polarisation at Ga and Hf. No quadrupole coupling is given for Hf, as the field gradient there depends too much on the PAW file or on spin–orbit coupling. No zero-field splitting is given, since this method can't give one for spins on heavier atoms or on separate anions. The calculation is scalar-relativistic, with no spin–orbit coupling, and so has no g shift and no orbital term. It has no vibrations either. Nuclear spins, moments and abundances are from EasySpin's table, after Stone (IAEA INDC(NDS)-0658 and 0650).", "lab_check": "For nuclei other than transition-metal guests' own, the method passed its check against 73 measured couplings of 45 centres: HSE06's median error in a coupling's size was 7%, with 65 within 30%. DD-PBE0's was 7%, r²SCAN's 10% and PBEsol's 19%. HSE06's median error in 16 measured quadrupole couplings' sizes was 8%, and 58 of 71 centres had the point group of their source's model. Signs weren't checked, and many of the measured values were read from abstracts or from others' tables. Another 8 measured centres have no finished calculation.", "known_error": "In tests in HSE06 on a few centres, the largest coupling of the atom with the most spin changed by up to 7% in a cell twice as large (5 centres, in SiC, AlN, Si₃N₄ and HfO₂), by up to 3% with a higher cutoff and finer grids (9 centres), and by under 1% when relaxed further (10). In the first two of those tests, weaker couplings changed by up to 11% and 6%. All of those were at the Γ point. For five more centres in smaller cells of InGaZnO₄, In₂O₃ and ZnO, three of them at a mean-value point, the higher cutoff and finer grids changed none by over 4%. In narrower gaps the spin reaches further, and the errors are larger: for Se⁺ in Si, in PBEsol, 512 sites on a mesh changed the nearest Si's coupling by about 20%, and a weaker one by over a factor of two. Each PAW file was tested on a few small radicals or free ions, against all-electron X2C in PySCF in the same functional, with the coupling's operator by our own code. Each isotope below has VASP's error in a for the worst test with s-like spin, and for the worst with pure p or d spin, whose a comes from polarisation alone, where there was such a test. Those errors are percentages of the all-electron HSE06 value, and a positive one lies on the side away from zero. With p or d spin, much of r²SCAN's and PBEsol's difference from HSE06 in a is this error in the core's treatment, so b and the atoms' spins compare the functionals more fairly. The field gradients weren't tested in that way. Quadrupole couplings of B, Zn, Ga, Ge and In may be somewhat off. Searching 61 defects again, with three times the random moves, found a lower state at 7 of their 183 stable charges (4%).", "definitions": "Couplings are for H = S·A·I, with the state's whole spin S, and include the sign of the isotope's magnetic moment. The isotropic part a is the contact term. The axial part b is half of the dipolar principal value of largest size, so an axial tensor has a + 2b along its axis and a − b across it. At g = 2, 28.0 MHz splits a line by 1 mT. Vzz is the electric field gradient's principal value of largest size, and η is |Vxx − Vyy|/|Vzz|. In the methods other than HSE06, b and Vzz are from the principal values whose axes lie nearest to HSE06's. An atom's spin is the net spin, in electrons, of all the space that is nearer to it than to any other atom, so a vacancy's is shared among its neighbours. The parts by angular momentum are those within its PAW sphere, which misses much of a diffuse orbital and can take in some of a neighbour's. Places are in Å from the defect's middle. They and the axes are in the Cartesian frame of the primitive cell below. A small v is a vacancy.", "structure_in_HSE06": {"in_words": "One Hf lies between the sites, with 6 O at 2.06 Å. A 4-fold site of Ga is empty, 1.80 Å from the Hf. A 4-fold site of Ga is empty, 1.81 Å from the Hf. The two empty sites are 3.61 Å apart.", "atoms_as_element_x_y_z_spin": ["Hf 0.00 0.00 0.00 0.00", "O 1.19 0.00 3.48 0.94", "O -1.19 0.00 -3.48 0.94", "O -0.38 -1.51 1.35 0.01", "O 0.38 1.51 -1.35 0.01", "O 0.38 -1.51 -1.35 0.01", "O -0.38 1.51 1.35 0.01", "O -2.05 0.00 -0.22 0.00", "O 2.05 0.00 0.22 0.00"]}, "spin_on_all_atoms_by_element": {"HSE06": {"Ga": -0.03, "Hf": 0.0, "O": 2.03}, "DD-PBE0": {"Ga": -0.03, "Hf": 0.0, "O": 2.03}, "r²SCAN": {"Ga": -0.04, "Hf": 0.0, "O": 2.04}, "PBEsol": {"Ga": -0.03, "Hf": 0.0, "O": 2.03}}, "isotopes": {"¹⁷⁷Hf": {"I": "7/2", "γ/2π_MHz/T": 1.728, "Q_barn": 3.37, "natural_abundance_percent": 18.6, "tests_on_radicals": {"with pure d spin": "none", "with s-like spin": {"all_electron_a_in_HSE06_MHz": 511, "VASP's_error_percent": {"HSE06": 10, "r²SCAN": 10, "PBEsol": 12}}, "VASP's_error_in_b_in_HSE06_percent": -7}}, "¹⁷O": {"I": "5/2", "γ/2π_MHz/T": -5.774, "Q_barn": -0.0256, "natural_abundance_percent": 0.038, "tests_on_radicals": {"with s-like spin": {"all_electron_a_in_HSE06_MHz": -275, "VASP's_error_percent": {"HSE06": 3, "r²SCAN": 15, "PBEsol": 6}}, "with pure p spin": {"all_electron_a_in_HSE06_MHz": -58.8, "VASP's_error_percent": {"HSE06": 5, "r²SCAN": 69, "PBEsol": 19}}, "VASP's_error_in_b_in_HSE06_percent": 2}}, "⁶⁹Ga": {"I": "3/2", "γ/2π_MHz/T": 10.248, "Q_barn": 0.171, "natural_abundance_percent": 60.108, "tests_on_radicals": {"with s-like spin": {"all_electron_a_in_HSE06_MHz": 1783, "VASP's_error_percent": {"HSE06": -1, "r²SCAN": -3, "PBEsol": 0}}, "with pure p spin": {"all_electron_a_in_HSE06_MHz": -310, "VASP's_error_percent": {"HSE06": 22, "r²SCAN": 31, "PBEsol": 5}}, "VASP's_error_in_b_in_HSE06_percent": -2}}}, "about_the_shells": "No symmetry was imposed on the runs. The approximate point group has those of the crystal's operations that keep the nearby atoms within 0.07 Å (0.2 Å in a flexible network, if its bonds match), and the main spins and their couplings within 15%, in HSE06 or on a mesh if one was run. Spins and tensors are averaged over it, since the supercell and its k-point often have less symmetry than the defect. Where they split like nuclei by more than that, the group found is too low. A shell is the nuclei of one element that lie about as far from the defect's middle and whose principal values match within about 5% of the largest, by symmetry or by chance. Its values are their mean, and its place, neighbours and axis are those of one of them. Only the defect's own atoms, those with the most spin and the most strongly coupled are given, and none that lies nearly as close to the defect's image in the next cell. The values are for one frozen structure, whose spin can be gathered on fewer atoms than ESR finds. A real centre that hops or tunnels between like distortions shows their average, and one on another of the host's sites may differ.", "approximate_point_group": "C2h", "shells": [{"nucleus": "¹⁷⁷Hf", "count": 1, "role": "the defect's own", "place_Å": "0.00 0.00 0.00", "from_the_nearest_atom_with_the_most_spin_Å": 3.68, "neighbours": "6 O at 2.06 Å", "spin_on_each_atom": {"HSE06": -0.001, "DD-PBE0": -0.001, "r²SCAN": -0.001, "PBEsol": -0.001}, "spin_in_its_sphere_in_HSE06": {"d": -0.001}, "isotropic_a_MHz": {"HSE06": -0.46, "DD-PBE0": -0.46, "r²SCAN": -0.51, "PBEsol": -0.66}, "axial_b_MHz": {"HSE06": 0.06, "DD-PBE0": 0.06, "r²SCAN": 0.07, "PBEsol": 0.09}, "principal_values_in_HSE06_MHz": [-0.54, -0.51, -0.34], "axis_of_b_in_HSE06": "0.42 0.00 0.91"}, {"nucleus": "¹⁷O", "count": 2, "role": "the one with the most spin in HSE06", "place_Å": "-1.19 0.00 -3.48", "neighbours": "2 Ga at 1.98 to 1.99 Å", "spin_on_each_atom": {"HSE06": 0.939, "DD-PBE0": 0.943, "r²SCAN": 0.903, "PBEsol": 0.793}, "spin_in_its_sphere_in_HSE06": {"s": 0.013, "p": 0.736}, "isotropic_a_MHz": {"HSE06": -22.9, "DD-PBE0": -23.6, "r²SCAN": -51.2, "PBEsol": -13.2}, "core's_part_of_a_in_HSE06_MHz": 58.2, "axial_b_MHz": {"HSE06": -67.9, "DD-PBE0": -68.1, "r²SCAN": -66.0, "PBEsol": -57.0}, "principal_values_in_HSE06_MHz": [-159, 45.6, 44.4], "axis_of_b_in_HSE06": "0.87 0.00 0.49", "quadrupole_coupling_eQVzz/h_MHz": {"HSE06": -14.8, "DD-PBE0": -14.9, "r²SCAN": -14.2, "PBEsol": -11.5}, "η_in_HSE06": 0.29}, {"nucleus": "⁶⁹Ga", "count": 4, "place_Å": "-0.78 -1.55 -4.64", "from_the_nearest_atom_with_the_most_spin_Å": 1.98, "neighbours": "6 O at 1.92 to 2.08 Å", "spin_on_each_atom": {"HSE06": -0.007, "DD-PBE0": -0.006, "r²SCAN": -0.007, "PBEsol": -0.006}, "spin_in_its_sphere_in_HSE06": {"s": -0.005, "p": -0.007, "d": 0.001}, "isotropic_a_MHz": {"HSE06": -41.7, "DD-PBE0": -41.3, "r²SCAN": -44.2, "PBEsol": -46.7}, "axial_b_MHz": {"HSE06": -0.29, "DD-PBE0": -0.31, "r²SCAN": -0.35, "PBEsol": -0.17}, "principal_values_in_HSE06_MHz": [-42.2, -41.5, -41.3], "axis_of_b_in_HSE06": "-0.03 0.82 0.57", "quadrupole_coupling_eQVzz/h_MHz": {"HSE06": 12.6, "DD-PBE0": 12.7, "r²SCAN": 11.9, "PBEsol": 11.4}, "η_in_HSE06": 0.19}, {"nucleus": "¹⁷O", "count": 4, "place_Å": "-2.69 -1.50 -5.25", "from_the_nearest_atom_with_the_most_spin_Å": 2.77, "neighbours": "4 Ga at 1.88 to 2.10 Å", "spin_on_each_atom": {"HSE06": 0.022, "DD-PBE0": 0.021, "r²SCAN": 0.029, "PBEsol": 0.042}, "spin_in_its_sphere_in_HSE06": {"s": 0.001, "p": 0.02}, "isotropic_a_MHz": {"HSE06": -1.78, "DD-PBE0": -1.84, "r²SCAN": -2.24, "PBEsol": -0.67}, "core's_part_of_a_in_HSE06_MHz": 1.67, "axial_b_MHz": {"HSE06": -2.17, "DD-PBE0": -2.11, "r²SCAN": -2.75, "PBEsol": -3.61}, "principal_values_in_HSE06_MHz": [-6.12, 0.4, 0.39], "axis_of_b_in_HSE06": "0.48 0.53 0.69", "quadrupole_coupling_eQVzz/h_MHz": {"HSE06": -2.3, "DD-PBE0": -2.3, "r²SCAN": -2.16, "PBEsol": -2.14}, "η_in_HSE06": 0.4}, {"nucleus": "⁶⁹Ga", "count": 2, "place_Å": "0.70 0.00 -7.32", "from_the_nearest_atom_with_the_most_spin_Å": 4.28, "neighbours": "4 O at 1.82 to 1.86 Å", "spin_on_each_atom": {"HSE06": 0.0, "DD-PBE0": 0.0, "r²SCAN": 0.0, "PBEsol": -0.001}, "isotropic_a_MHz": {"HSE06": -2.11, "DD-PBE0": -2.03, "r²SCAN": -2.89, "PBEsol": -3.66}, "axial_b_MHz": {"HSE06": 0.13, "DD-PBE0": 0.12, "r²SCAN": 0.14, "PBEsol": 0.14}, "principal_values_in_HSE06_MHz": [-2.31, -2.17, -1.86], "axis_of_b_in_HSE06": "-0.42 0.00 0.91", "quadrupole_coupling_eQVzz/h_MHz": {"HSE06": 15.5, "DD-PBE0": 15.5, "r²SCAN": 15.0, "PBEsol": 14.8}, "η_in_HSE06": 0.81}, {"nucleus": "⁶⁹Ga", "count": 4, "place_Å": "-4.05 -1.52 -3.96", "from_the_nearest_atom_with_the_most_spin_Å": 3.28, "neighbours": "4 O at 1.83 to 1.88 Å", "spin_on_each_atom": {"HSE06": -0.001, "DD-PBE0": -0.001, "r²SCAN": -0.001, "PBEsol": -0.001}, "isotropic_a_MHz": {"HSE06": -1.42, "DD-PBE0": -1.4, "r²SCAN": -1.63, "PBEsol": -2.46}, "axial_b_MHz": {"HSE06": 0.2, "DD-PBE0": 0.2, "r²SCAN": 0.19, "PBEsol": 0.19}, "principal_values_in_HSE06_MHz": [-1.66, -1.58, -1.03], "axis_of_b_in_HSE06": "0.81 0.53 0.24", "quadrupole_coupling_eQVzz/h_MHz": {"HSE06": 15.3, "DD-PBE0": 15.3, "r²SCAN": 14.9, "PBEsol": 15.0}, "η_in_HSE06": 0.49}], "agreement_between_methods": {"about": "Each is against HSE06. The overlap is 1 − Σ|s − s′|/Σ(|s| + |s′|) over all atoms, and is 1 where their spins are the same. The counts and the mean are over the shells above that have a principal value of 5 MHz or more in HSE06, and the mean is of the changes' sizes, in the principal value whose axis lies nearest to that of HSE06's largest. DD-PBE0 has nearly HSE06's share of exact exchange in this host, so their agreement is little test.", "DD-PBE0": {"overlap_of_the_atoms'_spins": 1.0, "shells_with_the_same_sign_of_a": "3 of 3", "same_strongest_shell": true, "mean_change_in_the_largest_principal_value_percent": 1}, "r²SCAN": {"overlap_of_the_atoms'_spins": 0.96, "shells_with_the_same_sign_of_a": "3 of 3", "same_strongest_shell": true, "mean_change_in_the_largest_principal_value_percent": 16}, "PBEsol": {"overlap_of_the_atoms'_spins": 0.86, "shells_with_the_same_sign_of_a": "3 of 3", "same_strongest_shell": true, "mean_change_in_the_largest_principal_value_percent": 20}}, "host_crystal": {"space_group": "C2/m", "primitive_cell_Å": ["0.0000 3.0398 0.0000", "-1.3888 0.0000 5.6410", "6.1283 -1.5199 0.0022"], "supercell_matrix": [[-2, -2, -1], [-4, 1, 0], [1, -1, -2]], "nearest_image_Å": 12.6}, "run_times": ["a rough start in PBEsol or PBEsol+U, an HSE06 relaxation, and the couplings in HSE06 and then in the three other methods, in VASP (169 atoms): 6,003 s on 32 vCPUs (Intel Xeon)."]}